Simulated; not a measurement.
{"material": "amorphous SiO₂/largely crystalline HfO₂ with an oxide layer of 75% Y and 25% Sr", "family": "dipole layers between amorphous silica and largely crystalline hafnia", "design": {"dopant": "Sr", "codopant": "Y", "share": 75}, "added_cations_1e14_per_cm2": {"Sr": 1.81, "Y": 5.44}, "method": "Learned potentials made this structure. NEP89 quenched the two films, and PET-MAD relaxed them, and then, with every mass set to 25 u, melted the middle of the stack at 5000 K, held it at 3200 K for 4.5 ps, cooled it to 1400 K in 9 ps and then to 100 K, and relaxed it. r²SCAN at 500 eV (PAW, Γ point, dipole correction) then relaxed it for up to 12 steps, towards 0.12 eV/Å. Atoms tagged 0 stayed where the potentials put them, and those tagged 2 moved as one body. The undoped stacks' and crystalline oxides' values were calculated beforehand in the DFT code, with the same PAW files. A threshold shift is the vacuum step of a blank, which is the same stack with a layer of HfO₂, less this stack's.", "check_against_measurements": "This method missed its check: for six elements, differences between mean shifts were 0.32 V off, where 0.25 was allowed and predicting no change gives 0.44. That supports a large change's direction, and not its size. The other quantities are unchecked. Measured with Sr alone, in other stacks: the most negative of five caps of unknown dose (Kirsch et al., Applied Physics Letters, 2008), whose shifts were 0.25 to 0.6 V in size (Sivasubramani et al., VLSI Symposium 2007). Measured with Y alone, in other stacks: −0.14 V for 0.1 nm of its oxide, and −0.22 V for 0.7 nm (Zheng et al., IEEE Transactions on Electron Devices, 2022).", "limits": "There is no silicon channel, gate metal or fixed charge, and the layer was put at the interface by hand. The potentials have no explicit long-range electrostatics. PET-MAD's energies favour large dipoles more than r²SCAN's do, so it probably exaggerates differences between layers. The slab's free faces can set its gap. The melt's height is fixed by an assumed volume for each oxide, which the added thickness mostly repeats.", "note": "This is one small glass. Its step scatters from glass to glass by 0.6 to 1.2 V, depending on the layer, so only the mean of many is a prediction. A state's shares are as the DFT code divides it among the atoms, and another division would give other shares.", "zero_of_the_shifts": "The blank only adds HfO₂ to HfO₂, which should shift nothing, yet its vacuum step lies 0.26 ± 0.05 V from that of the stack with no layer, for an unknown cause. So the zero of these shifts is unsure by about that much, and those from the blank were mostly more negative than the measured ones.", "threshold_shift_of_all_cells_V": {"mean": -0.587, "standard_error": 0.08, "cells": 128, "mean_from_the_stack_with_no_layer": -0.322}, "r2SCAN": {"vacuum_step_hafnia_less_silica_eV": -1.204, "slab_gap_eV": 4.399, "highest_filled_state_shares": {"Si": 0.0, "O": 0.94, "Hf": 0.02, "Y": 0.03, "Sr": 0.01}, "lowest_empty_state_shares": {"Si": 0.0, "O": 0.4, "Hf": 0.59, "Y": 0.0, "Sr": 0.0}, "threshold_shift_V": -0.818, "largest_force_left_eV_per_angstrom": 0.115, "dopants": {"Sr": {"effective_coordination_number": 5.39, "oxygen_bond_angstrom": 2.583, "share_of_its_oxygens_on_Si": 0.55, "share_of_its_oxygens_on_Hf": 0.36}, "Y": {"effective_coordination_number": 5.23, "oxygen_bond_angstrom": 2.27, "share_of_its_oxygens_on_Si": 0.37, "share_of_its_oxygens_on_Hf": 0.63}}, "Si_O_Si_bridges": 42, "oxygens_on_one_Si": 12, "O_O_bonds": 0}, "structure_from_the_learned_potentials": {"cell_angstrom": [10.5, 10.5, 29.0], "elements": "Si O O Si O O Si O O O O O O O O O O O Si Si O Si O O O O Si Si O O Si O O Si Si O Si O Si Si O O O O Si Si O O O O O O O Si Si O O O Si Si Si O O Si O O O Si O O O Si O Hf Hf O Hf O O O Hf O O Hf O O O O O O Hf Hf Hf O O O O Hf O Hf Hf O O Hf Hf O O Hf O Hf Hf O Hf O Hf O Hf O O O O O Hf O O Hf O O O Hf O O O O O O O O O O O Hf O Hf O Y O O O Y Y Sr O O O Sr O O O Y Y O Y", "tags": "1101100101110010011011110110010001000101000001111001001000110110100010101112221221122122211212112222111212211222211211112211221211212112212211121111111111111111111", "positions_angstrom": [[5.028, 9.716, 11.062], [3.747, 6.716, 9.713], [6.627, 9.704, 5.372], [9.73, 7.425, 11.907], [1.658, 6.069, 15.227], [6.718, 4.893, 7.566], [4.509, 2.993, 8.279], [5.874, 2.957, 9.161], [7.6, 8.615, 7.664], [2.062, 1.762, 10.546], [5.95, 3.94, 14.611], [8.994, 8.72, 12.496], [5.556, 5.339, 5.229], [1.045, 4.351, 5.89], [3.921, 9.894, 9.879], [8.348, 3.036, 8.229], [1.243, 9.675, 5.503], [7.614, 4.657, 10.133], [2.65, 4.415, 11.92], [0.204, 8.68, 6.279], [3.261, 5.943, 12.1], [7.668, 1.432, 15.479], [10.362, 7.65, 10.398], [1.581, 4.173, 13.128], [4.457, 6.346, 7.348], [6.369, 9.561, 10.12], [4.33, 6.758, 11.221], [7.862, 9.688, 6.449], [9.864, 2.401, 6.192], [1.678, 4.34, 10.565], [4.021, 10.445, 8.389], [7.293, 3.114, 5.781], [2.915, 6.08, 5.256], [1.138, 2.966, 9.868], [3.371, 5.82, 8.411], [4.822, 3.277, 6.7], [7.117, 3.914, 8.81], [8.859, 9.588, 9.605], [1.555, 5.878, 6.145], [7.331, 6.086, 10.799], [3.652, 4.265, 8.829], [3.831, 10.454, 5.268], [1.917, 5.953, 7.726], [3.85, 1.557, 8.478], [6.113, 4.17, 6.227], [0.736, 0.971, 11.175], [4.615, 8.262, 11.736], [8.508, 6.24, 11.922], [8.509, 0.175, 16.163], [1.891, 1.73, 6.121], [5.171, 9.845, 7.407], [10.292, 2.302, 10.641], [8.015, 0.734, 6.938], [0.844, 2.901, 6.626], [0.29, 6.764, 14.58], [9.223, 9.119, 5.771], [2.683, 10.059, 7.553], [0.941, 3.118, 8.239], [10.372, 9.033, 9.479], [7.498, 8.801, 9.274], [2.395, 0.167, 6.066], [3.889, 3.437, 12.125], [0.371, 6.866, 12.92], [8.362, 2.306, 6.758], [0.739, 10.125, 10.268], [4.749, 7.971, 5.35], [0.517, 7.113, 5.888], [4.431, 6.442, 5.734], [7.45, 7.252, 9.736], [0.293, 8.938, 7.886], [0.444, 0.671, 12.724], [5.069, 9.499, 5.808], [0.7, 2.877, 15.55], [6.182, 2.079, 19.619], [2.225, 3.878, 15.007], [3.708, 9.104, 21.952], [4.825, 7.355, 22.241], [6.19, 0.352, 23.713], [5.12, 5.401, 17.997], [3.706, 5.609, 21.952], [4.823, 0.354, 22.238], [2.356, 2.332, 17.967], [10.208, 0.378, 20.097], [7.489, 9.098, 23.341], [3.708, 2.106, 21.95], [0.048, 8.269, 15.197], [8.958, 5.601, 21.952], [6.234, 2.098, 21.754], [8.633, 0.348, 23.763], [3.666, 4.431, 16.365], [8.941, 3.887, 18.077], [2.24, 9.102, 23.345], [0.865, 5.465, 19.64], [3.384, 3.856, 23.764], [3.204, 2.115, 14.803], [5.745, 9.115, 18.178], [8.633, 3.847, 23.762], [4.823, 3.857, 22.238], [8.638, 7.35, 23.769], [7.485, 2.097, 23.339], [5.968, 3.982, 16.56], [6.154, 0.948, 15.168], [2.242, 0.26, 19.724], [2.238, 2.104, 23.34], [9.155, 0.345, 18.088], [0.942, 3.855, 23.714], [8.96, 9.098, 21.952], [3.827, 9.837, 18.792], [5.206, 2.592, 17.906], [10.077, 7.35, 22.244], [10.073, 3.849, 22.239], [0.989, 9.093, 21.761], [7.488, 5.599, 23.341], [5.3, 7.406, 20.168], [0.844, 9.174, 19.488], [3.389, 7.357, 23.771], [1.091, 2.049, 19.616], [10.112, 5.482, 18.004], [4.963, 0.477, 20.108], [3.672, 10.289, 16.905], [6.236, 9.096, 21.757], [6.196, 7.35, 23.715], [3.544, 3.911, 18.538], [2.166, 3.737, 20.038], [6.192, 3.853, 23.713], [2.237, 5.605, 23.344], [4.936, 3.845, 20.146], [0.984, 2.098, 21.756], [10.075, 2.191, 18.112], [6.99, 8.79, 19.64], [6.236, 5.6, 21.756], [5.844, 6.071, 11.485], [0.986, 5.598, 21.759], [10.134, 3.83, 20.05], [2.536, 8.324, 18.682], [3.384, 0.356, 23.763], [8.957, 2.097, 21.949], [7.421, 3.79, 19.37], [0.946, 7.349, 23.72], [0.942, 0.354, 23.714], [8.872, 8.924, 18.594], [6.216, 5.651, 19.636], [0.136, 7.336, 20.105], [10.074, 0.349, 22.239], [7.442, 8.111, 15.599], [1.93, 1.034, 16.356], [2.43, 5.624, 18.45], [7.598, 5.132, 16.938], [7.484, 0.577, 19.254], [9.567, 9.99, 14.042], [4.926, 2.113, 13.463], [6.522, 6.431, 14.163], [7.623, 6.925, 19.128], [0.558, 10.166, 17.644], [4.682, 7.554, 15.44], [9.74, 3.567, 13.486], [7.706, 2.613, 16.634], [8.485, 1.619, 14.103], [5.125, 0.326, 12.184], [5.71, 9.347, 15.986], [3.225, 6.72, 16.724], [9.499, 5.852, 14.951], [8.772, 7.102, 16.93]]}, "structure_after_r2SCAN": {"cell_angstrom": [10.5, 10.5, 29.0], "elements": "Si O O Si O O Si O O O O O O O O O O O Si Si O Si O O O O Si Si O O Si O O Si Si O Si O Si Si O O O O Si Si O O O O O O O Si Si O O O Si Si Si O O Si O O O Si O O O Si O Hf Hf O Hf O O O Hf O O Hf O O O O O O Hf Hf Hf O O O O Hf O Hf Hf O O Hf Hf O O Hf O Hf Hf O Hf O Hf O Hf O O O O O Hf O O Hf O O O Hf O O O O O O O O O O O Hf O Hf O Y O O O Y Y Sr O O O Sr O O O Y Y O Y", "tags": "1101100101110010011011110110010001000101000001111001001000110110100010101112221221122122211212112222111212211222211211112211221211212112212211121111111111111111111", "positions_angstrom": [[5.046, 9.747, 11.04], [3.778, 6.736, 9.689], [6.627, 9.704, 5.372], [9.745, 7.464, 11.776], [1.696, 6.214, 14.995], [6.718, 4.893, 7.566], [4.509, 2.993, 8.279], [5.879, 2.952, 9.152], [7.6, 8.615, 7.664], [2.048, 1.815, 10.55], [6.037, 4.163, 14.202], [8.905, 8.704, 12.322], [5.556, 5.339, 5.229], [1.045, 4.351, 5.89], [3.918, 9.901, 9.878], [8.348, 3.036, 8.229], [1.243, 9.675, 5.503], [7.622, 4.651, 10.124], [2.646, 4.534, 11.746], [0.204, 8.68, 6.279], [3.249, 6.041, 12.055], [7.635, 1.726, 15.134], [10.365, 7.678, 10.276], [1.574, 4.265, 12.931], [4.457, 6.346, 7.348], [6.379, 9.596, 10.094], [4.367, 6.805, 11.197], [7.862, 9.688, 6.449], [9.864, 2.401, 6.192], [1.628, 4.441, 10.433], [4.021, 10.445, 8.389], [7.293, 3.114, 5.781], [2.915, 6.08, 5.256], [1.122, 3.002, 9.86], [3.371, 5.82, 8.411], [4.822, 3.277, 6.7], [7.117, 3.914, 8.81], [8.858, 9.663, 9.565], [1.555, 5.878, 6.145], [7.363, 6.099, 10.745], [3.652, 4.265, 8.829], [3.831, 10.454, 5.268], [1.917, 5.953, 7.726], [3.85, 1.557, 8.478], [6.113, 4.17, 6.227], [0.73, 1.008, 11.186], [4.666, 8.299, 11.719], [8.592, 6.21, 11.822], [8.403, 0.488, 15.903], [1.891, 1.73, 6.121], [5.171, 9.845, 7.407], [10.285, 2.366, 10.671], [8.015, 0.734, 6.938], [0.844, 2.901, 6.626], [0.312, 6.87, 14.391], [9.223, 9.119, 5.771], [2.683, 10.059, 7.553], [0.941, 3.118, 8.239], [10.367, 9.098, 9.448], [7.516, 8.836, 9.266], [2.395, 0.167, 6.066], [3.899, 3.571, 11.788], [0.455, 7.03, 12.751], [8.362, 2.306, 6.758], [0.73, 10.192, 10.23], [4.749, 7.971, 5.35], [0.517, 7.113, 5.888], [4.431, 6.442, 5.734], [7.495, 7.281, 9.711], [0.293, 8.938, 7.886], [0.45, 0.658, 12.72], [5.069, 9.499, 5.808], [0.632, 3.007, 15.238], [6.218, 2.348, 19.189], [2.164, 4.065, 14.812], [3.746, 9.374, 21.496], [4.864, 7.625, 21.785], [6.228, 0.622, 23.257], [5.08, 5.71, 17.605], [3.745, 5.879, 21.497], [4.861, 0.624, 21.782], [2.358, 2.598, 17.47], [10.277, 0.639, 19.661], [7.527, 9.368, 22.886], [3.746, 2.376, 21.495], [0.025, 8.336, 15.074], [8.996, 5.871, 21.497], [6.273, 2.368, 21.299], [8.671, 0.618, 23.308], [3.779, 4.645, 15.949], [8.957, 4.172, 17.614], [2.278, 9.372, 22.89], [0.892, 5.729, 19.187], [3.422, 4.126, 23.309], [3.192, 2.354, 14.47], [5.827, 9.389, 17.709], [8.671, 4.117, 23.307], [4.861, 4.127, 21.783], [8.676, 7.62, 23.314], [7.524, 2.368, 22.883], [5.96, 4.27, 16.139], [6.091, 1.291, 14.936], [2.303, 0.523, 19.22], [2.276, 2.374, 22.885], [9.185, 0.625, 17.759], [0.98, 4.125, 23.259], [8.998, 9.368, 21.496], [3.889, 10.062, 18.335], [5.251, 2.85, 17.483], [10.115, 7.62, 21.788], [10.111, 4.12, 21.784], [1.027, 9.363, 21.306], [7.526, 5.869, 22.886], [5.322, 7.693, 19.706], [0.916, 9.422, 19.036], [3.428, 7.627, 23.316], [1.134, 2.319, 19.153], [10.117, 5.771, 17.567], [5.001, 0.733, 19.648], [3.693, 10.436, 16.436], [6.274, 9.366, 21.302], [6.234, 7.62, 23.259], [3.568, 4.142, 18.108], [2.207, 3.984, 19.606], [6.23, 4.123, 23.257], [2.276, 5.875, 22.889], [4.975, 4.109, 19.704], [1.023, 2.368, 21.301], [10.067, 2.467, 17.731], [7.014, 9.075, 19.234], [6.274, 5.87, 21.301], [5.882, 6.115, 11.43], [1.024, 5.868, 21.303], [10.168, 4.12, 19.6], [2.602, 8.545, 18.267], [3.422, 0.626, 23.307], [8.995, 2.367, 21.493], [7.45, 4.064, 18.913], [0.984, 7.619, 23.264], [0.98, 0.624, 23.258], [8.896, 9.193, 18.206], [6.25, 5.923, 19.188], [0.183, 7.601, 19.643], [10.112, 0.619, 21.784], [7.682, 8.57, 15.092], [1.928, 1.17, 15.873], [2.41, 5.816, 17.948], [7.533, 5.513, 16.552], [7.521, 0.837, 18.906], [9.341, 9.958, 13.959], [4.939, 2.326, 13.18], [6.866, 6.611, 13.926], [7.673, 7.203, 18.764], [0.552, 10.391, 17.203], [4.921, 7.694, 15.106], [9.723, 3.618, 13.14], [7.765, 2.986, 16.187], [8.398, 1.738, 13.725], [5.151, 0.364, 12.153], [5.77, 9.6, 15.524], [3.381, 6.958, 16.357], [9.498, 5.966, 14.664], [8.824, 7.42, 16.647]]}, "run_times": ["melt and quench of 2 cells with the learned potential PET-MAD, 64 runs (163 atoms): 2,223 to 6,086 s each on 4 vCPUs (AMD EPYC, Intel Xeon).", "r²SCAN relaxation, 128 runs (163 atoms): 107 to 1,267 s each on 16 vCPUs (AMD EPYC, Intel Xeon).", "HSE06 single point, 4 runs (163 atoms): 440 to 743 s each on 16 vCPUs (AMD EPYC)."]}